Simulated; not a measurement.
{"formula": "Sr2InNbO6", "space_group": "P2_1/c", "property": "point defect", "of": {"defect": "Ti on Nb's site"}, "method": {"name": "HSE06 supercell at one k-point, with the atoms held where r²SCAN left them after a search in PBEsol, and corrected for its size", "program": "VASP 6.6.1, with our DFT code for the band gap and the permittivities, and pydefect 0.10.1 for the correction", "known_error": "Only two deep acceptors' levels were checked, which were 0.06 and 0.13 eV deeper than measured; it binds localised holes less deeply than our study in r²SCAN, by up to 2 eV in the widest gaps."}, "notes": ["Charges from +3 to −1 were calculated, in a supercell of 80 atoms whose images lie 11.5 Å apart. There, at one mean-value k-point, away from Γ, VASP relaxed 18 defect structures with PBEsol, and then, with r²SCAN, the best at each charge that the defect held. A relaxation stops, often at its first step in the second functional, once it is predicted to gain under 4 meV more in the first or 8 meV in the second, and that gain is counted. One that runs out of steps may have up to 50 meV left. The size correction (after Kumagai and Oba) uses a static permittivity of 23 to 26 by axis.", "VASP then ran HSE06 on five of the defect's structures and on the perfect cell, with the atoms held. Those are the states that were stable in r²SCAN or might become so, with any other spin that lay lowest in PBEsol but that neither of the two could hold, and the hybrid hasn't tested any other charge. The valence-band top is the perfect cell's highest level, moved by r²SCAN's step from its k-point to the true top, and the gap of 5.3 eV is HSE06's by our DFT code.", "Where Ti has a partly filled d or f shell, its levels are less sure, since its structures and spins come from semilocal functionals, and a hybrid too can misplace such a shell.", "This Ti has no valence electron left to give once the defect's charge is −1, so at +1 the further holes are on the host's atoms. Only the nearest neighbours are listed, so longer bonds may be left out.", "In such a compound of Nb, HSE06's gap may be too wide as well as too narrow, and the levels' depths err with it.", "The remaining notes are on the crystal's structure and ground state.", "In a wide-gap oxide of Ti, V, Nb, Ta, Mo or W, the gap in r²SCAN is typically 0 to 15% below the measured edge of absorption, by our tests."], "caution": "Some of these results are doubtful; see the notes after them.", "structure": {"cell": {"a": 5.734, "b": 5.769, "c": 9.947, "beta": 125.29}, "sites": [["Sr", "4e", 0.2435, 0.0303, 0.7496], ["In", "2a", 0, 0, 0], ["Nb", "2d", 0.5, 0, 0.5], ["O", "4e", 0.1909, 0.206, 0.4646], ["O", "4e", 0.2579, 0.7257, 0.4623], ["O", "4e", 0.33, 0.0162, 0.2605]], "relaxed_in": "r²SCAN", "starting_structure": "a measured one from the Crystallography Open Database"}, "values": {"host_band_gap_eV": 5.28, "stable_charges": [1, -1], "further_charges_may_be_stable": true, "transition_levels": [{"charges": "+1/-1", "above_valence_band_eV": 1.14, "below_conduction_band_eV": 4.14}]}, "ground_state": {"method": "r²SCAN", "program": "our DFT code", "energy_above_hull_meV_per_atom": 0, "magnetic_order": "none"}, "notes_on_the_results": {"notes": ["A charge of +2 isn't counted, since in r²SCAN the last carrier at +2 lies on the host, and is repelled by the defect.", "As the Fermi level rises through the gap, the defect's charge seems to go from +2 to +1, then −1. (+2/+1) isn't settled, and came out 0.49 eV above the valence-band top and 4.78 eV below the conduction-band bottom. (+1/−1) lies 1.14 eV above the valence-band top and 4.14 eV below the conduction-band bottom. It takes more than one electron at once (negative U), and there the charge 0 lies 0.27 eV higher.", "Counting from the valence-band top, the study from r²SCAN's energies, in the same gap, has (+2/+1) at 0.65 eV; (+1/0) unsettled at 0.92 eV; (0/−1) at 1.17 eV. That study's energy at a charge of 0 isn't plain r²SCAN's, whose self-interaction tends to spread a carrier. The trapped hole's energy is taken from its orbital, as calculated in the same structure without that carrier. Not all of that study's levels are settled.", "At a charge of −1, it has 6 O at 1.98 Å, where Nb had 6 O at 1.99 Å. At a charge of +1, it has 6 O at 1.84 to 2.11 Å, where Nb had 6 O at 1.99 Å, and lies 0.3 Å off the site, and one O atom has moved 0.8 Å off its site, and two O have formed a bond of 1.53 Å. At a charge of +2, with one unpaired electron and 59% of the atoms' spin on one O, it has 6 O at 1.81 to 2.13 Å, where Nb had 6 O at 1.99 Å, and lies 0.3 Å off the site, and one O atom has moved 1.0 Å off its site, and two O have formed a bond of 1.45 Å.", "At a charge of +2, HSE06 leaves a force of 1.1 eV/Å, net of any in the perfect cell, on an atom, so that state might gain up to some tenths of an eV by relaxing. With self-interaction taken out, the study in r²SCAN traps a hole 1.17 eV from the valence-band top, at a charge of 0. Methods can differ by half an eV or more on such a carrier, even on one structure.", "The remaining notes are on the crystal's structure and ground state.", "Learned potentials relaxed some other structures of this formula and put them higher, and DFT didn't calculate them, so one may still be lower."]}, "run_times": {"this_property": ["Our DFT code, r²SCAN single point (20 atoms, 36 k-points): 15 s on 4 vCPUs (AMD EPYC).", "Our DFT code, HSE06 single point with band energies (20 atoms, 24 k-points, bands at 5 k-points): 77 s on 16 vCPUs (AMD EPYC).", "Our DFT code, r²SCAN single point with band energies (20 atoms, 64 k-points, bands at 4 k-points): 15 s on 4 vCPUs (AMD EPYC).", "Our DFT code, r²SCAN DFPT Γ-point phonons, permittivity and Born charges with their ground state (20 atoms, 36 k-points, further k-points of its own for the field's response): 1.8 min on 16 vCPUs (Intel Xeon).", "pydefect, finite-size charge corrections, 29 runs: 2 to 4 s each on 4 vCPUs (AMD EPYC), summing to 81 s.", "Its runs, timed or not, include those on the perfect crystal, and the semilocal search for the defect's structures."]}}